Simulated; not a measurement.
{"formula": "CrPS4", "space_group": "C2/m", "property": "refractive index and optical absorption", "method": {"name": "r²SCAN+rVV10 by independent particles, moved to HSE06's gap, without excitons, local fields, phonons or spin–orbit coupling", "program": "dft", "known_error": "We have no test on magnets, and in our tests on 54 other crystals with direct gaps over 1.2 eV, it missed the refractive index measured below the gap by 3% on average."}, "notes": ["In a magnet one shift for all transitions is crude, and those within an ion's own shell, which colour many such crystals, are missing. Local fields would lower the index and the absorption most for light polarised perpendicular to its layers. In our tests on four layered semiconductors, that index less the one within the layers was 0.2 to 0.6 too high, so a large birefringence may be half the real one, and a small one many times too small or of the wrong sign.", "HSE06 can open a false gap in a magnetic chalcogenide, pnictide or intermetallic compound of V, Cr, Fe, Co or Ni that is really a metal, or make a real gap far too wide: in one of our tests three times the measured one.", "The onsets share the error of HSE06's gap. In our tests on 44 magnetic insulators of 3d metals, HSE06 missed the measured gap, mostly an edge of absorption, by 0.7 eV on average, and was usually too wide.", "The remaining notes are on the crystal's structure and ground state.", "Without a U, the gap in r²SCAN+rVV10 of a compound with moments on an open d shell can be several times too narrow.", "r²SCAN+rVV10 can choose the wrong magnetic order, or give one to a crystal that really has none."], "structure": {"cell": {"a": 10.878, "b": 7.267, "c": 6.15, "beta": 92.06}, "sites": [["Cr", "4g", 0, 0.2453, 0], ["P", "4i", 0.2024, 0, 0.8359], ["S", "4i", 0.1294, 0, 0.1457], ["S", "4i", 0.3935, 0, 0.8097], ["S", "8j", 0.1343, 0.2335, 0.7013]], "relaxed_in": "r²SCAN+rVV10", "starting_structure": "a measured one from the Crystallography Open Database"}, "values": {"refractive_index_at_long_wavelengths": 2.59, "electronic_permittivity": 6.73, "refractive_index_at_589_nm": 2.83, "refractive_index_at_589_nm_by_polarisation": {"perpendicular to the ab plane": 2.51, "along b": 2.95, "along a": 3.01}, "birefringence_at_long_wavelengths": 0.373, "birefringence_at_589_nm": 0.507, "abbe_number": null, "onset_of_direct_absorption_at_1_per_μm_eV": 2.66, "onset_above_band_gap_eV": 0.45, "onset_of_direct_absorption_at_10_per_μm_eV": 2.9, "direct_absorption_at_589_nm_per_μm": 0, "efficiency_of_an_ideal_solar_cell_0.5_μm_thick_by_direct_absorption_percent": 8.7}, "ground_state": {"method": "r²SCAN+rVV10", "program": "dft", "energy_above_hull_meV_per_atom": 0, "magnetic_order": "antiferromagnetic"}, "notes_on_the_results": {"notes": ["Every transition is moved up by 0.87 eV, which makes the least direct gap 2.21 eV, as in HSE06. That is also its band gap.", "The transition across r²SCAN+rVV10's least direct gap is forbidden or nearly so: its Kane energy 2|p|²/m is under 0.01 eV. The first transition at that point whose mean Kane energy is 1 eV or more lies 1.16 eV higher.", "Direct absorption that is under 1 per μm, but can still matter in a thick piece, begins at the least direct gap of 2.21 eV.", "Some polarisation reaches 1 per μm at 2.65 eV, and at 2.94 eV all of them do, a spread of 0.29 eV.", "Up to 9 eV, the mean ε₂, smoothed, has peaks of 4.0 at 3.0 eV and 8.0 at 4.7 eV.", "The mean index rises by 0.3083 from 656 to 486 nm, for an Abbe number of 5.9, which doesn't count, since the crystal absorbs at or near those wavelengths.", "Sunlight (AM1.5G) offers 10.5 mA/cm² above the band gap of 2.21 eV, of which a film 500 nm thick on a mirror, with no reflection at its front, absorbs 5.0. With only the radiative loss of a perfect absorber with that gap, a film's efficiency would be 8.7%.", "The remaining notes are on the crystal's structure and ground state.", "The crystal's relaxation began in space group C2 with 12 atoms in the primitive cell, and ended within 0.03 Å of the higher symmetry of space group C2/m."]}, "run_times": {"this_property": ["HSE06 single point with band energies (24 atoms, 18 k-points, bands at 4 k-points, spin-polarised): 3.9 min on 16 vCPUs (AMD EPYC).", "r²SCAN+rVV10 single point with independent-particle optics, 2 runs (24 atoms, 96 k-points, spin-polarised): 46 s (1 k-point for the optics, 54 empty bands) and 25 min (113 empty bands) on 16 vCPUs.", "Together these used 8.0 vCPU-hours."]}}